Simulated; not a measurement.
{"formula": "KCu2VS4", "space_group": "Ama2", "property": "infrared spectrum", "method": {"name": "r²SCAN, from the harmonic vibrations at Γ and the Born charges", "program": "dft", "known_error": "In our tests of r²SCAN on 200 measured infrared and Raman lines of 41 crystals, half of the frequencies were within 1.6% and nine in ten within 7%, soft ones worst, but no intensity was compared with a measurement."}, "notes": ["By symmetry, the optical modes are 9A2, seen in Raman spectra alone; and 13A1 + 9B1 + 14B2, seen in both Raman and infrared spectra.", "Only a few kinds of bond are examined in naming a mode's motion, so it may also stretch others.", "The lines are at their harmonic, transverse frequencies. Stability away from Γ wasn't calculated. Intensities are areas, averaged over directions and for a mole of the formula as it's written. A relative one has the largest as 100, and is null where symmetry forbids the line. Brackets give the direction of the field that is absorbed. Only the main shares of the kinetic energy are given.", "The remaining notes are on the crystal's structure and ground state.", "r²SCAN puts Cu's and Ag's filled d levels too high, so such a compound's gap is typically 0.6 to 1.1 eV too narrow, and can close."], "caution": "Some of these results are doubtful; see the notes after them.", "values": {"infrared_active_lines": 36, "strongest_line_cm-1": 484, "its_intensity_km_per_mol": 243, "total_intensity_km_per_mol": 1083, "highest_polar_longitudinal_frequency_cm-1": 497, "lines": [{"frequency_cm-1": 43, "symmetry": "B1 (∥ a)", "relative_intensity": 16, "raman_active": true, "kinetic_energy": "K 46%, S 35%, Cu 16%"}, {"frequency_cm-1": 56, "symmetry": "A2", "relative_intensity": null, "raman_active": true, "kinetic_energy": "K 93%"}, {"frequency_cm-1": 57, "symmetry": "B1 (∥ a)", "relative_intensity": 9, "raman_active": true, "kinetic_energy": "K 41%, Cu 35%, S 24%"}, {"frequency_cm-1": 65, "symmetry": "B2 (∥ b)", "relative_intensity": 3, "raman_active": true, "kinetic_energy": "S 32%, K 29%, Cu 26%"}, {"frequency_cm-1": 67, "symmetry": "A1 (∥ c)", "relative_intensity": 10, "raman_active": true, "kinetic_energy": "K 91%"}, {"frequency_cm-1": 68, "symmetry": "A2", "relative_intensity": null, "raman_active": true, "kinetic_energy": "S 60%, Cu 29%"}, {"frequency_cm-1": 72, "symmetry": "B2 (∥ b)", "relative_intensity": 6, "raman_active": true, "kinetic_energy": "K 67%, S 16%"}, {"frequency_cm-1": 79, "symmetry": "A1 (∥ c)", "relative_intensity": 3, "raman_active": true, "kinetic_energy": "K 43%, Cu 41%"}, {"frequency_cm-1": 90, "symmetry": "B2 (∥ b)", "relative_intensity": 18, "raman_active": true, "kinetic_energy": "K 77%"}, {"frequency_cm-1": 91, "symmetry": "A2", "relative_intensity": null, "raman_active": true, "kinetic_energy": "Cu 55%, S 41%"}, {"frequency_cm-1": 96, "symmetry": "A2", "relative_intensity": null, "raman_active": true, "kinetic_energy": "Cu 62%, S 33%"}, {"frequency_cm-1": 97, "symmetry": "A1 (∥ c)", "relative_intensity": 3, "raman_active": true, "kinetic_energy": "K 49%, Cu 37%"}, {"frequency_cm-1": 98, "symmetry": "B1 (∥ a)", "relative_intensity": 0, "raman_active": true, "kinetic_energy": "Cu 60%, S 37%"}, {"frequency_cm-1": 99, "symmetry": "B2 (∥ b)", "relative_intensity": 3, "raman_active": true, "kinetic_energy": "Cu 69%, S 16%, K 15%"}, {"frequency_cm-1": 118, "symmetry": "A1 (∥ c)", "relative_intensity": 2, "raman_active": true, "kinetic_energy": "Cu 53%, S 31%"}, {"frequency_cm-1": 142, "symmetry": "B1 (∥ a)", "relative_intensity": 0, "raman_active": true, "kinetic_energy": "S 56%, Cu 41%"}, {"frequency_cm-1": 157, "symmetry": "B2 (∥ b)", "relative_intensity": 1, "raman_active": true, "kinetic_energy": "Cu 84%"}, {"frequency_cm-1": 180, "symmetry": "A2", "relative_intensity": null, "raman_active": true, "kinetic_energy": "S 62%, V 32%"}, {"frequency_cm-1": 181, "symmetry": "A1 (∥ c)", "relative_intensity": 0, "raman_active": true, "kinetic_energy": "Cu 36%, V 35%, S 29%"}, {"frequency_cm-1": 194, "symmetry": "B1 (∥ a)", "relative_intensity": 6, "raman_active": true, "kinetic_energy": "S 39%, Cu 38%, V 23%"}, {"frequency_cm-1": 200, "symmetry": "B2 (∥ b)", "relative_intensity": 6, "raman_active": true, "kinetic_energy": "Cu 57%, S 26%, V 16%"}, {"frequency_cm-1": 206, "symmetry": "B2 (∥ b)", "relative_intensity": 2, "raman_active": true, "kinetic_energy": "Cu 48%, S 38%"}, {"frequency_cm-1": 208, "symmetry": "A1 (∥ c)", "relative_intensity": 7, "raman_active": true, "kinetic_energy": "Cu 51%, S 34%"}, {"frequency_cm-1": 219, "symmetry": "B1 (∥ a)", "relative_intensity": 1, "raman_active": true, "kinetic_energy": "S 63%, Cu 34%", "motion": "stretches Cu–S"}, {"frequency_cm-1": 221, "symmetry": "A2", "relative_intensity": null, "raman_active": true, "kinetic_energy": "S 75%, Cu 21%", "motion": "stretches Cu–S"}, {"frequency_cm-1": 239, "symmetry": "A1 (∥ c)", "relative_intensity": 5, "raman_active": true, "kinetic_energy": "S 83%"}, {"frequency_cm-1": 244, "symmetry": "B2 (∥ b)", "relative_intensity": 0, "raman_active": true, "kinetic_energy": "S 74%, Cu 17%", "motion": "stretches Cu–S"}, {"frequency_cm-1": 259, "symmetry": "A1 (∥ c)", "relative_intensity": 0, "raman_active": true, "kinetic_energy": "S 82%, Cu 16%", "motion": "stretches Cu–S"}, {"frequency_cm-1": 261, "symmetry": "B2 (∥ b)", "relative_intensity": 0, "raman_active": true, "kinetic_energy": "S 79%, Cu 16%", "motion": "stretches Cu–S"}, {"frequency_cm-1": 268, "symmetry": "B1 (∥ a)", "relative_intensity": 0, "raman_active": true, "kinetic_energy": "S 79%, Cu 21%", "motion": "stretches Cu–S"}, {"frequency_cm-1": 273, "symmetry": "A2", "relative_intensity": null, "raman_active": true, "kinetic_energy": "S 81%, Cu 18%", "motion": "stretches Cu–S"}, {"frequency_cm-1": 293, "symmetry": "B1 (∥ a)", "relative_intensity": 0, "raman_active": true, "kinetic_energy": "S 81%, Cu 17%", "motion": "stretches Cu–S"}, {"frequency_cm-1": 297, "symmetry": "A1 (∥ c)", "relative_intensity": 0, "raman_active": true, "kinetic_energy": "S 83%", "motion": "stretches Cu–S"}, {"frequency_cm-1": 302, "symmetry": "B2 (∥ b)", "relative_intensity": 0, "raman_active": true, "kinetic_energy": "S 91%", "motion": "stretches Cu–S"}, {"frequency_cm-1": 305, "symmetry": "B2 (∥ b)", "relative_intensity": 0, "raman_active": true, "kinetic_energy": "S 85%", "motion": "stretches Cu–S"}, {"frequency_cm-1": 312, "symmetry": "A2", "relative_intensity": null, "raman_active": true, "kinetic_energy": "S 97%", "motion": "stretches Cu–S"}, {"frequency_cm-1": 315, "symmetry": "A1 (∥ c)", "relative_intensity": 0, "raman_active": true, "kinetic_energy": "S 99%", "motion": "stretches Cu–S"}, {"frequency_cm-1": 400, "symmetry": "A1 (∥ c)", "relative_intensity": 0, "raman_active": true, "kinetic_energy": "S 96%", "motion": "stretches V–S"}, {"frequency_cm-1": 401, "symmetry": "B2 (∥ b)", "relative_intensity": 0, "raman_active": true, "kinetic_energy": "S 95%", "motion": "stretches V–S"}, {"frequency_cm-1": 451, "symmetry": "A1 (∥ c)", "relative_intensity": 74, "raman_active": true, "kinetic_energy": "S 49%, V 49%", "motion": "stretches V–S"}, {"frequency_cm-1": 453, "symmetry": "B2 (∥ b)", "relative_intensity": 28, "raman_active": true, "kinetic_energy": "S 51%, V 48%", "motion": "stretches V–S"}, {"frequency_cm-1": 461, "symmetry": "A2", "relative_intensity": null, "raman_active": true, "kinetic_energy": "V 50%, S 49%", "motion": "stretches V–S"}, {"frequency_cm-1": 461, "symmetry": "B1 (∥ a)", "relative_intensity": 83, "raman_active": true, "kinetic_energy": "S 49%, V 49%", "motion": "stretches V–S"}, {"frequency_cm-1": 484, "symmetry": "A1 (∥ c)", "relative_intensity": 100, "raman_active": true, "kinetic_energy": "V 51%, S 48%", "motion": "stretches V–S"}, {"frequency_cm-1": 487, "symmetry": "B2 (∥ b)", "relative_intensity": 56, "raman_active": true, "kinetic_energy": "V 53%, S 46%", "motion": "stretches V–S"}]}, "structure": {"cell": {"a": 7.345, "b": 17.975, "c": 5.368}, "sites": [["K", "4b", 0.25, 0.1822, 0], ["Cu", "4a", 0, 0, 0.2585], ["Cu", "4b", 0.25, 0.393, 0.2407], ["V", "4b", 0.25, 0.3906, 0.741], ["S", "4b", 0.25, 0.2938, 0.5049], ["S", "4b", 0.25, 0.4923, 0.5063], ["S", "8c", 0.0072, 0.3915, 0.976]], "relaxed_in": "r²SCAN", "starting_structure": "a calculated one from the Materials Project"}, "ground_state": {"method": "r²SCAN", "program": "dft", "energy_above_hull_meV_per_atom": 0, "magnetic_order": "none"}, "notes_on_the_results": {"notes": ["The second strongest line, at 461 cm⁻¹, is 83% as strong as the strongest, so a small error could make them change places.", "The Born charges, as means over directions and each element's atoms, are 1.46 for K, 0.15 for Cu, 1.83 for V and −0.90 for S. A line's dipole needn't follow from the mean Born charges, since their principal values run from −0.24 to 0.41 for Cu, from 1.07 to 2.88 for V and from −2.96 to 0.00 for S."]}, "run_times": {"this_property": ["r²SCAN DFPT Γ-point phonons, permittivity and Born charges with their ground state (16 atoms, 72 k-points, further k-points of its own for the field's response): 6.8 min on 4 vCPUs (Intel Xeon Platinum 8488C).", "r²SCAN DFPT Γ-point phonons with their ground state (16 atoms, 240 k-points): 9 s on one H100 GPU.", "Together these used 27 vCPU-minutes and 9 s of an H100."]}}